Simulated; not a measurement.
{"formula": "MnAsO4·H2O", "space_group": "C2/c", "property": "orbital make-up of the electronic states", "method": {"name": "r²SCAN+U (U = 1.7 eV on Mn), with Löwdin's projections of the states", "program": "our DFT code", "known_error": "In our tests on eleven compounds of Cr to Ni, VASP's U, which acts on other orbitals than our DFT code's, gave the d states 1 to 9 points more of the valence edge, in one made the lowest empty state another band's, and moved the d states' centre up by up to 0.4 eV and the anion's p down by up to 0.6 in the five where those were compared, while another choice of orbitals often changes a share by 10 to 60% of itself."}, "notes": ["Our DFT code projects the states on free atoms' orbitals, made orthogonal by Löwdin's method, and our own script averages over energy, so counts and shares are approximate.", "A shell's centre is the mean energy of the middle 80% of its filled states, over all its element's atoms, and its marks are the means around their 10% and 90% points. Its count includes its share of the bonds, so a formally empty shell has one too.", "What a shell has below the lowest energy that is counted, as in the 2s bands of N, O and F, is left out, so its count can be short.", "Energies are from the valence-band top, and states are counted down to −12 eV, or −17 for As 4s. A shell may have gaps between its marks, so its centre is a mean and needn't be a level. Weight in a distant band can pull a mark far out, and the centre too.", "The U lowers the filled states of the shell that it acts on and raises the empty ones, so these figures depend on its size.", "The shares of the highest filled and the lowest empty state are means over any states that are degenerate with them. Those within 0.3 eV can differ, since a flatter band nearby can outweigh that state.", "The rest of the states lies in shells that aren't named, such as most elements' outer s, or in no orbital, as between the atoms. Most metals' empty p shells aren't projected on, so their neighbours' counts and shares take in part of that weight.", "The remaining notes are on the crystal's structure and ground state.", "In our tests on oxides, the gap in r²SCAN with a U missed measured ones by 0.5 eV on average, and was about as often too wide as too narrow.", "r²SCAN+U can choose the wrong magnetic order, or give one to a crystal that really has none."], "caution": "The crystal's structure or ground state is in some doubt; see the notes after the results.", "structure": {"cell": {"a": 6.995, "b": 7.906, "c": 7.485, "beta": 111.78}, "sites": [["Mn", "4c", 0.25, 0.25, 0], ["H", "8f", 0.0827, 0.0324, 0.7004], ["As", "4e", 0, 0.4303, 0.25], ["O", "4e", 0, 0.8932, 0.25], ["O", "8f", 0.0278, 0.3089, 0.077], ["O", "8f", 0.2154, 0.4505, 0.8462]], "relaxed_in": "r²SCAN+U (U = 1.7 eV on Mn)", "starting_structure": "a calculated one from the Materials Project"}, "values": {"filled_shells": {"Mn 3d": {"electrons_per_atom": 4.9, "centre_eV": -3.13, "lower_mark_eV": -5.5, "upper_mark_eV": -0.5}, "H 1s": {"electrons_per_atom": 0.4, "centre_eV": -7.22, "lower_mark_eV": -8.1, "upper_mark_eV": -4.3}, "As 4s": {"electrons_per_atom": 0.5, "centre_eV": -8.98, "lower_mark_eV": -9.2, "upper_mark_eV": -7.1}, "As 4p": {"electrons_per_atom": 1.1, "centre_eV": -5.08, "lower_mark_eV": -6.1, "upper_mark_eV": -2.3}, "O 2p": {"electrons_per_atom": 5.0, "centre_eV": -3.09, "lower_mark_eV": -6.9, "upper_mark_eV": -0.9}}, "shares_within_0.3_eV_of_the_valence_band_top_percent": {"O 2p": 54, "Mn 3d": 41, "the rest": 4}, "shares_within_0.3_eV_of_the_conduction_band_bottom_percent": {"Mn 3d": 55, "O 2p": 33, "As 4p": 2, "As 4s": 2, "the rest": 8}, "shares_of_the_highest_filled_state_percent": {"O 2p": 56, "Mn 3d": 41, "the rest": 3}, "shares_of_the_lowest_empty_state_percent": {"Mn 3d": 54, "O 2p": 32, "As 4s": 4, "As 4p": 2, "the rest": 8}}, "ground_state": {"method": "r²SCAN+U", "program": "our DFT code", "energy_above_hull_meV_per_atom": 0, "magnetic_order": "antiferromagnetic"}, "notes_on_the_results": {"notes": ["The remaining notes are on the crystal's structure and ground state.", "The electrons with a U may settle in several states, and this is the lowest that a search found in this cell."]}, "run_times": {"this_property": ["Our DFT code, r²SCAN+U single point with density of states (36 atoms, 4×4×4 k-mesh, 504-point k-mesh for the density of states, spin-polarised): 79 s on 16 vCPUs (AMD EPYC)."]}}